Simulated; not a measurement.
{"material": "amorphous Al₅₅Hf₄₅ oxynitride with 24% N", "family": "amorphous high-κ oxides", "design": {"base": "Al", "second": "Hf", "second_percent": 45, "third": null, "third_percent": 0, "fourth": null, "fourth_percent": 0, "nitrogen": 24}, "nominal_atomic_percent": {"Al": 21.65, "Hf": 17.72, "N": 14.55, "O": 46.08}, "method": "The learned potential PET-MAD-S 1.6 cooled 6 melts of about 100 atoms (starting temperature 4000 to 4400 K) at 88 to 96 K/ps, with its pressure corrected to DFT's, to 45% of their starting temperature, and then to 300 K in a few ps. r²SCAN+rVV10 then relaxed each glass's atoms and volume at 0 K. Springs kept the hot anions from pairing. So fast a quench leaves more disorder than a real glass has, and the composition may really crystallise or unmix. VASP then calculated the cells in r²SCAN+rVV10 at one k-point, without spin. A cell counts as relaxed if no force is over 0.15 eV/Å. A learned potential proposes how the ions follow a strain or a field, and directions in which it slides are pinned. That can leave one cell's modulus a fifth too high. The moduli are Voigt's averages, an upper bound. Neighbours are counted within 1.32 times the cation's usual distance to its three nearest anions, and their means are over the cations. The mean bond length averages each kind of bond's median. The formation energy is from the elements' crystals and molecules, whose runs had their own cutoff and k-meshes, with no correction. The electrons' responses are plain r²SCAN's. The spectrum is of independent electrons on a finer mesh, with the empty bands raised by HSE06's shift. Tauc's line is fitted where α is 30,000 to 200,000 per cm, and no gap is given where it ends well below the cells' lowest transitions. The index is at 633 nm, from ε∞ in a finite field, with that spectrum's dispersion.", "check_against_measurements": {"summary": "Against measurements on dense films and bulk glasses of oxides and oxynitrides, this method's mean error, and its root-mean-square error in a change, were: density 1% low and 5% (45 cases); Young's modulus 18% low and 21% (29 cases); index 1% high and 3% (34 cases); dielectric constant κ 3% low and 37% (76 cases); Tauc gap 13% low and 23% (31 cases, and 1 with no value). Over amorphous materials of all sorts, they were 1% high and 2% for 50 bond lengths, and 1% high and 13% for 53 coordination numbers. No formation energy or thermal conductivity was compared.", "properties": {"density": {"bar": "met", "least_change_taken_as_resolved": "12%"}, "Young's modulus": {"bar": "missed, with an error in a change of 21% (23% among films), against a bar of 11% and 64% for predicting no change", "least_change_taken_as_resolved": "26%"}, "refractive index": {"bar": "missed, with an error in a change of 4.1% among films, against a bar of 3.5% and 19% for predicting no change", "least_change_taken_as_resolved": "7%"}, "dielectric constant κ": {"bar": "missed, with an error in a change of 37% (45% among films), against a bar of 15% and 90% for predicting no change", "least_change_taken_as_resolved": "57%"}, "Tauc gap": {"bar": "missed, with an error in a change of 23%, against a bar of 9% and 39% for predicting no change", "least_change_taken_as_resolved": "26%"}, "mean bond length": {"bar": "missed, with an error in a change of 2.7% among films, against a bar of 2% and 22% for predicting no change", "least_change_taken_as_resolved": "4%"}, "mean coordination number": {"bar": "missed, with an error in a change of 13% (15% among films), against a bar of 10% and 69% for predicting no change", "least_change_taken_as_resolved": "17%"}}}, "density_g_per_cm3": {"mean": 6.658, "standard_error": 0.087, "cells": 6}, "youngs_modulus_gpa": {"mean": 164.247, "standard_error": 3.704, "cells": 6}, "refractive_index": {"mean": 2.044, "standard_error": 0.015, "cells": 4}, "static_dielectric_constant": {"mean": 14.875, "standard_error": 0.781, "cells": 4}, "tauc_gap_ev": {"mean": 4.117, "standard_error": 0.094, "cells": 4}, "mean_coordination": {"mean": 5.08, "standard_error": 0.034, "cells": 6}, "mean_bond_length_angstrom": {"mean": 1.981, "standard_error": 0.004, "cells": 6}, "formation_energy_ev_per_atom": {"mean": -2.938, "standard_error": 0.008, "cells": 6}, "reuss_lower_bound_on_youngs_modulus_gpa": 147.835, "neighbours": {"Al": {"N": {"number": 1.223, "median_distance_angstrom": 1.872}, "O": {"number": 3.1, "median_distance_angstrom": 1.797}}, "Hf": {"N": {"number": 1.654, "median_distance_angstrom": 2.138}, "O": {"number": 4.346, "median_distance_angstrom": 2.117}}, "N": {"Al": {"number": 1.807, "median_distance_angstrom": 1.872}, "Hf": {"number": 2.011, "median_distance_angstrom": 2.138}}, "O": {"Al": {"number": 1.455, "median_distance_angstrom": 1.797}, "Hf": {"number": 1.679, "median_distance_angstrom": 2.117}}}, "spectrum": {"note": "Near and below the gap it includes the defect states that so fast a quench leaves.", "photon_energy_ev": [3.1, 3.6, 4.1, 4.6, 5.1, 5.6, 6.1, 6.6, 7.1], "epsilon_2": [0.0, 0.001, 0.014, 0.203, 0.779, 1.418, 2.122, 2.843, 3.382]}, "notes_on_the_results": {"remarks": ["HSE06's highest filled and lowest empty levels at Γ, which may be a defect's, lie 4.41, 4.14, 4.38, 3.64 eV apart in the cells. It puts the six levels on each side of the gap 0.91 eV further apart, on average, than r²SCAN does.", "Tauc's line is fitted to the cells' mean r²SCAN spectrum of independent electrons, raised by that much, where α is 30,000 to 200,000 cm⁻¹. α first reaches 10,000 cm⁻¹ at 4.40 eV and 100,000 cm⁻¹ at 5.25 eV.", "The cells' own indices are 2.016, 2.057, 2.024, 2.079, and those cells' mean density is 6.659 g/cm³."]}, "run_times": ["melt and quench on the learned potential PET-MAD-S 1.6 (with VASP's single points, to correct its pressure), 6 runs (97 to 104 atoms): 5,265 to 9,184 s each on 4 vCPUs (AMD EPYC).", "r²SCAN+rVV10 relaxation in VASP, 6 runs (97 to 104 atoms): 260 to 743 s each on 16 vCPUs (AMD EPYC, Intel Xeon).", "r²SCAN response to a field in VASP, 4 runs (97 to 104 atoms): 1,126 to 1,671 s each on 16 vCPUs (AMD EPYC).", "r²SCAN+rVV10 force constants in VASP, 4 runs (97 to 104 atoms): 558 to 702 s each on 16 vCPUs (AMD EPYC, Intel Xeon).", "r²SCAN+rVV10 elastic constants in VASP, 6 runs (97 to 104 atoms): 669 to 2,285 s each on 16 vCPUs (AMD EPYC, Intel Xeon).", "HSE06 levels in VASP, 4 runs (97 to 104 atoms): 157 to 219 s each on 16 vCPUs (AMD EPYC).", "r²SCAN optical spectrum in VASP, 4 runs (97 to 104 atoms): 465 to 755 s each on 16 vCPUs (AMD EPYC, Intel Xeon)."]}